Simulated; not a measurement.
{"formula": "Ba3Au", "space_group": "Cmcm", "property": "one free layer's structure and bands, and the energy to peel it off the crystal", "method": {"name": "r²SCAN+rVV10", "program": "dft", "known_error": "Layers with moments or a Hubbard U are all but untested against measurement, and in our tests of r²SCAN+rVV10 on others its exfoliation energies lay within the wide scatter of measurements for three crystals and 35% under the one measurement for a fourth, and of gapless layers only graphene has been compared, whose work function it put 0.3 eV too low."}, "notes": ["The layer's values leave out spin–orbit coupling.", "The free layer keeps the order of spins that it has within the crystal, and no other was tried.", "r²SCAN can give a metal moments that the real one lacks, so the layer's may be false, and so may the bands that it has with them.", "The layer was relaxed with about 14 Å of vacuum between its images, keeping its symmetry, and wasn't tested for distortions or unstable vibrations. Its cell is converged to about 0.3% by its stress, with any steps made between relaxations in fixed cells.", "The space group and the ground state are the bulk crystal's, as are the sizes of the errors in the later notes, though their warnings about the method hold for the layer too.", "The remaining notes are on the crystal's structure and ground state.", "r²SCAN+rVV10 can give a metal moments that are too large, or that the real one lacks, and can choose the wrong order."], "caution": "Some of these results are doubtful; see the notes after them.", "values": {"exfoliation_energy_meV_per_Å2": 42.3, "exfoliation_energy_meV_per_atom": 268, "layer_band_gap_eV": 0.0, "layer_states_at_fermi_level_per_eV_per_atom": 0.74, "layer_work_function_eV": 2.59, "layer_magnetic_order": "ferromagnetic", "layer_net_moment_μB_per_formula_unit": 0.37, "layer_thickness_between_outermost_nuclei_Å": 4.52, "layer_strain_when_freed_percent": {"least": -2.0, "greatest": 4.4}, "layer_spacing_in_the_crystal_Å": 7.34, "shortest_contact_between_layers_Å": 4.51}, "structure": {"free_layer": {"layer_group_in_its_standard_setting": "pmmn", "cell": {"a": 4.37, "b": 11.836, "gamma": 90.0}, "columns": ["element", "x", "y", "height_Å"], "atoms": [["Ba", 0.75, 0.25, -2.261], ["Ba", 0.25, 0.58, -1.573], ["Ba", 0.25, 0.92, -1.573], ["Ba", 0.75, 0.08, 1.573], ["Ba", 0.75, 0.42, 1.573], ["Ba", 0.25, 0.75, 2.261], ["Au", 0.75, 0.75, -0.075], ["Au", 0.25, 0.25, 0.075]], "relaxed_in": "r²SCAN+rVV10"}, "bulk_crystal": {"cell": {"a": 4.458, "b": 14.679, "c": 11.338}, "sites": [["Ba", "4c", 0, 0.0879, 0.25], ["Ba", "8f", 0, 0.3576, 0.0755], ["Au", "4c", 0, 0.7512, 0.25]], "relaxed_in": "r²SCAN+rVV10", "starting_structure": "a calculated one from the Alexandria database"}}, "ground_state": {"method": "r²SCAN+rVV10", "program": "dft", "energy_above_hull_meV_per_atom": 8, "magnetic_order": "ferromagnetic", "kind_of_order_is_decided_in_this_method": false}, "notes_on_the_results": {"notes": ["Those differ slightly, which adds to the error of any difference between the runs, and can by itself fail a check.", "The shortest contact between the crystal's layers is Ba–Ba, which may be partly a chemical bond, unlike those in the van der Waals crystals of our tests.", "The remaining notes are on the crystal's structure and ground state.", "Another structure of this formula, one from our own calculations in space group P6_322, lies 8 meV per atom below the crystal.", "The magnetic order is undecided, since a rougher run with opposed spins, which are slight within the atomic spheres, ended near or below parallel spins and wasn't followed up."]}, "run_times": {"this_property": ["r²SCAN+rVV10 single point, 9 runs (8 atoms, 585 k-points, spin-polarised): 87 s to 4.0 min each on 16 vCPUs (Intel Xeon), summing to 25 min.", "r²SCAN+rVV10 single point, 4 runs (8 atoms, 65 k-points, spin-polarised, cell with vacuum): 3.3 to 9.5 min each on 16 vCPUs, summing to 25 min.", "r²SCAN+rVV10 relaxation in a fixed cell, 15 runs (8 atoms, 65 k-points, spin-polarised, cell with vacuum): from 3.7 min (3 steps) to 17 min (5 steps) on 16 vCPUs (Intel Xeon), summing to 2.2 h.", "r²SCAN+rVV10 relaxation in a fixed cell, with its SCF unconverged, 3 runs (8 atoms, 65 k-points, spin-polarised, cell with vacuum): from 5.5 min to 18 min (2 steps) on 16 vCPUs (Intel Xeon), summing to 40 min.", "r²SCAN+rVV10 single point with band energies, 2 runs (8 atoms, 65 k-points, bands at 84 k-points, spin-polarised, cell with vacuum): 5.2 to 9.6 min each on 16 vCPUs (Intel Xeon).", "Together these used 63 vCPU-hours."]}}